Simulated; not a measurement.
{"material": "amorphous SiO₂/largely crystalline HfO₂ with an oxide layer of 50% Po and 50% Zr", "family": "dipole layers between amorphous silica and largely crystalline hafnia", "design": {"dopant": "Zr", "codopant": "Po", "share": 50}, "added_cations_1e14_per_cm2": {"Po": 3.63, "Zr": 3.63}, "method": "Learned potentials made this structure. NEP89 quenched the two films, and PET-MAD relaxed them, and then, with every mass set to 25 u, melted the middle of the stack at 5000 K, held it at 3200 K for 4.5 ps, cooled it to 1400 K in 9 ps and then to 100 K, and relaxed it. r²SCAN at 500 eV (PAW, Γ point, dipole correction) then relaxed it for up to 12 steps, towards 0.12 eV/Å. Atoms tagged 0 stayed where the potentials put them, and those tagged 2 moved as one body. The undoped stacks' and crystalline oxides' values were calculated beforehand in the DFT code, with the same PAW files. A threshold shift is the vacuum step of a blank, which is the same stack with a layer of HfO₂, less this stack's.", "check_against_measurements": "This method missed its check: for six elements, differences between mean shifts were 0.32 V off, where 0.25 was allowed and predicting no change gives 0.44. That supports a large change's direction, and not its size. The other quantities are unchecked. No measured shift was compared for Po. No measured shift was compared for Zr.", "limits": "There is no silicon channel, gate metal or fixed charge, and the layer was put at the interface by hand. The potentials have no explicit long-range electrostatics. PET-MAD's energies favour large dipoles more than r²SCAN's do, so it probably exaggerates differences between layers. The slab's free faces can set its gap. The melt's height is fixed by an assumed volume for each oxide, which the added thickness mostly repeats.", "note": "This is one small glass. Its step scatters from glass to glass by 0.6 to 1.2 V, depending on the layer, so only the mean of many is a prediction. A state's shares are as the DFT code divides it among the atoms, and another division would give other shares.", "zero_of_the_shifts": "The blank only adds HfO₂ to HfO₂, which should shift nothing, yet its vacuum step lies 0.26 ± 0.05 V from that of the stack with no layer, for an unknown cause. So the zero of these shifts is unsure by about that much, and those from the blank were mostly more negative than the measured ones.", "threshold_shift_of_all_cells_V": {"mean": -0.656, "standard_error": 0.065, "cells": 125, "mean_from_the_stack_with_no_layer": -0.385}, "r2SCAN": {"vacuum_step_hafnia_less_silica_eV": 0.187, "slab_gap_eV": 2.605, "highest_filled_state_shares": {"O": 0.95, "Si": 0.0, "Hf": 0.05, "Zr": 0.0, "Po": 0.0}, "lowest_empty_state_shares": {"O": 0.49, "Si": 0.02, "Hf": 0.01, "Zr": 0.03, "Po": 0.46}, "threshold_shift_V": -1.806, "largest_force_left_eV_per_angstrom": 0.113, "dopants": {"Po": {"effective_coordination_number": 3.88, "oxygen_bond_angstrom": 2.081, "share_of_its_oxygens_on_Si": 0.47, "share_of_its_oxygens_on_Hf": 0.33}, "Zr": {"effective_coordination_number": 5.24, "oxygen_bond_angstrom": 2.067, "share_of_its_oxygens_on_Si": 0.11, "share_of_its_oxygens_on_Hf": 0.68}}, "Si_O_Si_bridges": 43, "oxygens_on_one_Si": 11, "O_O_bonds": 0}, "structure_from_the_learned_potentials": {"cell_angstrom": [10.5, 10.5, 30.0], "elements": "O O O O O O Si Si O Si Si O Si Si O O O Si O O O O O Si O Si O O O O O O Si O O Si Si Si O Si O O O O Si O O O Si O O Si Si Si O Si O O O Si O Si O O O Si O O O Si O O O Hf O Hf O O Hf O O O O O Hf Hf O O O O O O Hf O Hf O O O O Hf O O O O O O Hf Hf Hf Hf O O Hf O O O Hf Hf O O O Hf O O O Hf Hf Hf O Hf O O O Hf Hf O O Hf O O O O O Hf O O Zr O Po O O O O O O O Zr Po O Zr O O Po O Po O O Zr", "tags": "010010110101110000001111100001100101110110010101000011100010001111111111211221122212122212112112111122211112121122222122212122222121121112112111111111111111111111111111", "positions_angstrom": [[6.141, 8.973, 7.62], [10.194, 3.076, 12.237], [9.391, 1.949, 9.38], [10.166, 5.298, 6.574], [0.871, 7.739, 10.182], [6.963, 2.756, 8.732], [8.356, 3.202, 9.456], [2.528, 8.387, 13.036], [1.742, 6.793, 5.802], [4.491, 8.746, 10.777], [8.683, 5.002, 7.18], [8.775, 0.418, 11.46], [7.938, 6.161, 12.086], [7.383, 8.242, 14.299], [5.403, 3.307, 6.774], [3.148, 7.397, 7.978], [1.824, 9.548, 8.303], [3.17, 6.574, 6.574], [3.683, 3.306, 8.752], [4.172, 9.455, 9.369], [4.752, 7.164, 10.576], [7.936, 3.349, 10.978], [10.135, 8.955, 12.211], [3.622, 3.26, 10.384], [3.188, 8.965, 11.689], [0.199, 6.823, 6.324], [8.494, 9.266, 6.896], [4.538, 7.1, 5.845], [6.724, 8.22, 5.324], [4.25, 1.847, 10.883], [8.439, 5.426, 19.066], [7.877, 6.436, 6.958], [0.592, 8.653, 8.89], [2.099, 3.38, 10.935], [10.077, 9.801, 9.373], [9.06, 0.419, 9.849], [0.173, 7.564, 11.631], [6.392, 2.178, 14.344], [7.638, 0.006, 9.134], [9.289, 10.152, 12.86], [5.764, 3.745, 14.273], [3.407, 5.007, 6.825], [8.854, 4.558, 8.753], [9.409, 6.58, 11.494], [5.357, 8.448, 6.263], [10.236, 0.537, 13.813], [4.016, 9.436, 6.605], [4.801, 5.966, 15.661], [8.147, 7.855, 6.114], [7.968, 3.675, 6.494], [6.979, 1.038, 6.787], [7.304, 10.127, 7.607], [1.368, 0.614, 13.997], [5.415, 5.725, 10.257], [5.969, 8.616, 14.965], [4.506, 4.257, 7.741], [0.11, 7.644, 7.726], [5.345, 5.358, 8.654], [8.042, 9.644, 13.724], [3.329, 9.028, 8.053], [9.567, 7.525, 5.346], [6.842, 2.643, 7.122], [6.923, 5.81, 10.842], [1.424, 7.214, 12.63], [7.228, 7.302, 12.955], [8.622, 3.382, 12.464], [8.291, 4.866, 13.0], [3.612, 7.583, 13.91], [4.514, 4.539, 10.959], [1.327, 3.078, 12.359], [1.837, 1.602, 12.802], [1.913, 9.607, 13.839], [10.29, 3.574, 24.674], [10.337, 9.236, 19.396], [8.21, 2.578, 18.656], [10.288, 10.265, 23.148], [5.039, 9.146, 22.861], [8.547, 0.022, 19.07], [4.961, 6.589, 20.483], [5.038, 6.424, 22.662], [5.039, 3.895, 22.852], [6.787, 3.575, 24.671], [3.285, 5.234, 20.972], [8.538, 9.15, 22.855], [5.117, 1.364, 20.591], [6.789, 5.013, 23.142], [10.291, 6.381, 24.613], [10.286, 1.131, 24.625], [6.81, 5.295, 21.032], [1.538, 9.145, 22.857], [6.524, 0.152, 17.334], [3.242, 7.753, 20.88], [1.538, 7.672, 24.245], [1.435, 7.992, 18.997], [1.452, 6.514, 20.534], [8.54, 3.9, 22.859], [5.59, 1.1, 13.304], [10.322, 10.486, 20.999], [6.829, 2.6, 20.783], [8.214, 1.289, 17.183], [5.046, 1.174, 22.664], [8.539, 6.427, 22.659], [3.286, 8.821, 24.676], [5.16, 2.524, 18.772], [2.024, 5.961, 15.418], [1.9, 1.13, 15.421], [6.934, 4.101, 19.327], [1.539, 2.426, 24.25], [8.625, 6.645, 20.6], [5.038, 7.674, 24.248], [9.965, 0.452, 16.947], [3.396, 2.534, 20.792], [10.291, 5.011, 23.142], [3.289, 6.378, 24.617], [1.543, 6.422, 22.659], [10.287, 8.822, 24.672], [3.289, 10.259, 23.147], [1.074, 1.543, 17.152], [6.788, 6.381, 24.616], [6.789, 8.823, 24.674], [8.54, 1.179, 22.664], [3.359, 3.928, 19.261], [1.541, 3.893, 22.855], [8.3, 7.45, 15.35], [3.29, 3.572, 24.672], [3.29, 5.011, 23.142], [8.538, 7.677, 24.244], [5.04, 2.427, 24.246], [3.291, 1.13, 24.617], [1.564, 1.448, 20.522], [1.535, 1.172, 22.667], [10.286, 5.387, 21.063], [6.696, 7.776, 20.48], [6.789, 10.265, 23.149], [8.611, 1.507, 20.556], [8.758, 8.017, 18.838], [4.975, 10.281, 19.217], [8.539, 2.427, 24.251], [3.194, 10.487, 20.981], [10.29, 7.865, 20.861], [6.793, 1.132, 24.624], [0.245, 3.238, 16.692], [3.251, 4.053, 17.107], [6.89, 9.269, 19.149], [6.803, 0.016, 20.975], [10.26, 6.248, 17.038], [3.158, 9.063, 19.36], [5.117, 5.057, 19.1], [5.352, 4.105, 16.337], [4.456, 7.605, 18.696], [5.757, 9.555, 11.389], [5.03, 1.713, 15.429], [1.77, 5.246, 18.938], [7.716, 2.282, 13.208], [10.328, 2.451, 20.545], [1.997, 2.452, 18.738], [1.212, 4.945, 16.984], [4.563, 0.846, 17.187], [7.097, 4.938, 17.138], [4.975, 7.86, 16.519], [1.696, 4.189, 13.446], [3.726, 9.388, 16.943], [3.283, 5.501, 13.998], [6.668, 7.94, 17.529], [6.099, 1.084, 11.392], [7.446, 2.153, 15.619], [1.452, 0.051, 18.887], [8.363, 6.611, 17.206]]}, "structure_after_r2SCAN": {"cell_angstrom": [10.5, 10.5, 30.0], "elements": "O O O O O O Si Si O Si Si O Si Si O O O Si O O O O O Si O Si O O O O O O Si O O Si Si Si O Si O O O O Si O O O Si O O Si Si Si O Si O O O Si O Si O O O Si O O O Si O O O Hf O Hf O O Hf O O O O O Hf Hf O O O O O O Hf O Hf O O O O Hf O O O O O O Hf Hf Hf Hf O O Hf O O O Hf Hf O O O Hf O O O Hf Hf Hf O Hf O O O Hf Hf O O Hf O O O O O Hf O O Zr O Po O O O O O O O Zr Po O Zr O O Po O Po O O Zr", "tags": "010010110101110000001111100001100101110110010101000011100010001111111111211221122212122212112112111122211112121122222122212122222121121112112111111111111111111111111111", "positions_angstrom": [[6.141, 8.973, 7.62], [10.202, 3.026, 12.262], [9.391, 1.949, 9.38], [10.166, 5.298, 6.574], [0.828, 7.71, 10.166], [6.963, 2.756, 8.732], [8.352, 3.2, 9.466], [2.443, 8.257, 13.012], [1.742, 6.793, 5.802], [4.442, 8.755, 10.8], [8.683, 5.002, 7.18], [8.761, 0.413, 11.478], [7.891, 6.133, 12.126], [7.374, 8.188, 14.395], [5.403, 3.307, 6.774], [3.148, 7.397, 7.978], [1.824, 9.548, 8.303], [3.17, 6.574, 6.574], [3.683, 3.306, 8.752], [4.172, 9.455, 9.369], [4.782, 7.198, 10.547], [7.952, 3.321, 10.995], [10.088, 8.942, 12.166], [3.614, 3.241, 10.387], [3.087, 8.854, 11.656], [0.199, 6.823, 6.324], [8.494, 9.266, 6.896], [4.538, 7.1, 5.845], [6.724, 8.22, 5.324], [4.352, 1.903, 10.932], [8.476, 5.374, 19.203], [7.877, 6.436, 6.958], [0.592, 8.653, 8.89], [2.072, 3.227, 10.894], [10.077, 9.801, 9.373], [9.054, 0.415, 9.862], [0.093, 7.536, 11.601], [6.438, 2.208, 14.534], [7.638, 0.006, 9.134], [9.26, 10.108, 12.877], [5.878, 3.794, 14.492], [3.407, 5.007, 6.825], [8.854, 4.558, 8.753], [9.306, 6.588, 11.436], [5.357, 8.448, 6.263], [10.232, 0.451, 13.841], [4.016, 9.436, 6.605], [4.744, 5.975, 15.886], [8.147, 7.855, 6.114], [7.968, 3.675, 6.494], [6.979, 1.038, 6.787], [7.304, 10.127, 7.607], [1.364, 0.522, 14.047], [5.369, 5.727, 10.268], [5.953, 8.538, 15.064], [4.506, 4.257, 7.741], [0.11, 7.644, 7.726], [5.345, 5.358, 8.654], [8.005, 9.586, 13.727], [3.329, 9.028, 8.053], [9.567, 7.525, 5.346], [6.842, 2.643, 7.122], [6.854, 5.747, 10.914], [1.288, 7.146, 12.624], [7.204, 7.237, 13.052], [8.636, 3.359, 12.488], [8.332, 4.848, 13.014], [3.53, 7.386, 13.821], [4.413, 4.58, 10.951], [1.343, 3.016, 12.357], [1.83, 1.556, 12.881], [1.918, 9.517, 13.843], [10.362, 3.49, 24.847], [10.412, 9.142, 19.578], [8.242, 2.512, 18.794], [10.36, 10.18, 23.321], [5.11, 9.062, 23.034], [8.64, -0.031, 19.234], [5.032, 6.507, 20.658], [5.109, 6.34, 22.835], [5.111, 3.81, 23.025], [6.858, 3.491, 24.844], [3.355, 5.15, 21.12], [8.61, 9.065, 23.028], [5.191, 1.302, 20.785], [6.86, 4.929, 23.315], [10.362, 6.296, 24.786], [10.358, 1.047, 24.798], [6.876, 5.212, 21.191], [1.609, 9.06, 23.03], [6.629, 0.139, 17.503], [3.335, 7.676, 21.052], [1.609, 7.588, 24.418], [1.516, 7.889, 19.186], [1.517, 6.42, 20.718], [8.611, 3.815, 23.032], [5.559, 1.163, 13.498], [10.397, 10.408, 21.168], [6.89, 2.529, 20.941], [8.336, 1.236, 17.32], [5.118, 1.089, 22.837], [8.61, 6.342, 22.832], [3.357, 8.736, 24.848], [5.208, 2.448, 18.9], [1.926, 5.795, 15.526], [1.881, 1.018, 15.484], [7.001, 4.037, 19.494], [1.61, 2.341, 24.423], [8.7, 6.554, 20.773], [5.109, 7.589, 24.421], [10.044, 0.292, 17.098], [3.468, 2.462, 20.955], [10.362, 4.927, 23.315], [3.36, 6.293, 24.79], [1.614, 6.337, 22.832], [10.358, 8.737, 24.845], [3.36, 10.174, 23.32], [1.163, 1.355, 17.295], [6.859, 6.297, 24.789], [6.86, 8.738, 24.847], [8.611, 1.095, 22.837], [3.41, 3.845, 19.423], [1.612, 3.808, 23.028], [8.332, 7.448, 15.452], [3.361, 3.488, 24.845], [3.361, 4.926, 23.315], [8.609, 7.592, 24.417], [5.112, 2.343, 24.419], [3.362, 1.046, 24.79], [1.636, 1.35, 20.69], [1.606, 1.088, 22.84], [10.348, 5.302, 21.218], [6.761, 7.7, 20.622], [6.86, 10.18, 23.322], [8.692, 1.43, 20.734], [8.83, 7.95, 19.005], [5.052, 10.237, 19.383], [8.61, 2.342, 24.424], [3.255, 10.402, 21.137], [10.356, 7.782, 21.039], [6.864, 1.048, 24.797], [0.273, 3.051, 16.918], [3.273, 4.005, 17.238], [6.985, 9.223, 19.342], [6.882, -0.056, 21.137], [10.304, 6.147, 17.184], [3.229, 8.981, 19.534], [5.178, 4.976, 19.233], [5.392, 4.132, 16.537], [4.543, 7.527, 18.86], [5.63, 9.602, 11.506], [5.149, 1.812, 15.699], [1.79, 5.118, 19.12], [7.691, 2.297, 13.249], [10.41, 2.363, 20.656], [2.137, 2.298, 18.856], [1.21, 4.794, 17.182], [4.679, 0.822, 17.412], [7.144, 4.974, 17.221], [5.037, 7.848, 16.733], [1.776, 4.201, 13.326], [3.787, 9.368, 17.139], [3.277, 5.378, 14.208], [6.753, 7.954, 17.668], [6.094, 1.082, 11.613], [7.609, 2.036, 15.688], [1.51, -0.054, 19.037], [8.424, 6.593, 17.341]]}, "run_times": ["melt and quench of 2 cells with the learned potential PET-MAD, 64 runs (168 atoms): 2,238 to 5,325 s each on 4 vCPUs (AMD EPYC, Intel Xeon).", "r²SCAN relaxation, 127 runs (168 atoms): 553 to 5,381 s each on 16 vCPUs (AMD EPYC, Intel Xeon).", "HSE06 single point, 4 runs (168 atoms): 785 to 1,457 s each on 16 vCPUs (AMD EPYC, Intel Xeon)."]}